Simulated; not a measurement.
{"formula": "Ba2SrBi2", "space_group": "P4/mbm", "property": "plasma frequency and Fermi velocity", "method": {"name": "r²SCAN+rVV10", "program": "The DFT code and BoltzTraP2 26.3.1", "known_error": "In our tests on 28 metals, its plasma frequencies missed the measured ones by 13% in the median and were mostly too high, most of all in the magnets Fe and FeSn, at 1.7 and 2.6 times the measured."}, "notes": ["BoltzTraP2 interpolated the bands from 2299 irreducible k-points. The sums over the Fermi surface are at 300 K, without spin–orbit coupling. The plasma frequency is Drude's, unscreened. All electrons are taken to have one mean free path λ, which isn't calculated. Correlations that make electrons heavier are left out."], "caution": "Some of these results are doubtful; see the notes after them.", "structure": {"cell": {"a": 9.402, "c": 4.71}, "sites": [["Ba", "4g", 0.132, 0.632, 0], ["Sr", "2b", 0, 0, 0.5], ["Bi", "4h", 0.3282, 0.8282, 0.5]], "relaxed_in": "r²SCAN+rVV10", "starting_structure": "a calculated one from the Alexandria database"}, "values": {"plasma_frequency_eV": 0.62, "rms_fermi_velocity_1e5_m_per_s": 3.03, "resistivity_times_mean_free_path_1e-16_ohm_m2": 407, "lowest_plasma_frequency_eV": 0.4, "highest_plasma_frequency_eV": 0.92, "resistivity_times_mean_free_path_along_best_axis_1e-16_ohm_m2": 196, "resistivity_times_mean_free_path_along_worst_axis_1e-16_ohm_m2": 876}, "ground_state": {"method": "r²SCAN+rVV10", "program": "dft", "energy_above_hull_meV_per_atom": 86, "magnetic_order": "none"}, "notes_on_the_results": {"notes": ["The plasma frequency is 0.40 eV in the ab plane and 0.92 along c, with a root mean square of 0.62. On their own k-mesh, these sums have 0.067 states per eV and atom at the Fermi level.", "The resistivity times λ is 876 × 10⁻¹⁶ Ω m² in the ab plane and 196 along c, with a harmonic mean of 407.", "In this method it has few carriers, whose number rests on a slight overlap of the bands, so these figures are only rough.", "The remaining notes are on the crystal's structure and ground state.", "Another structure of this formula, one from Alexandria in space group Cmc2_1, lies 52 meV per atom below the crystal.", "The ground state's bands, in r²SCAN+rVV10, touch or overlap only slightly, and that functional can close a real gap.", "Spin–orbit coupling takes the ground state's density of states at the Fermi level from 0.08 to 0.17 per eV per atom."]}, "run_times": {"this_property": ["r²SCAN+rVV10 single point with band energies, 11 runs (10 atoms, 108 k-points): from 6 s (bands at 30 k-points) to 2.1 min (bands at 2,299 k-points) on 16 vCPUs (Intel Xeon), summing to 6.3 min.", "BoltzTraP2, band interpolation and Boltzmann transport, 6 runs (10 atoms): from 2 s (7 bands, 30 irreducible k-points) to 36 s (8 bands, 2,299 irreducible k-points) on 4 vCPUs (AMD EPYC), summing to 51 s.", "Together these used 1.7 vCPU-hours."]}}